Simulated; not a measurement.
{"formula": "LaAl3Br12", "space_group": "P3_121", "property": "refractive index and optical absorption", "method": {"name": "r²SCAN+rVV10 by independent particles, moved to HSE06's gap, without excitons, local fields, phonons or spin–orbit coupling", "program": "dft", "known_error": "In our tests on 54 crystals with direct gaps over 1.2 eV, it missed the refractive index measured below the gap by 3% on average, while Abbe numbers were about a quarter too high, and absorption near the edge was often only half the measured."}, "notes": ["The onsets rest on HSE06's gap, which is too narrow in such halides, and leave out excitons, which lower a real edge and so take back part of that error. In our tests on five, that gap lay from 1.5 eV under the measured edge of absorption to 0.3 above it.", "The remaining notes are on the crystal's structure and ground state.", "The gap of a halide in r²SCAN+rVV10 is typically 25 to 35% too narrow, by our tests."], "caution": "Some of these results are doubtful; see the notes after them.", "structure": {"cell": {"a": 10.3, "c": 18.473}, "sites": [["La", "3a", 0.276, 0, "1/3"], ["Al", "3b", 0.8919, 0, "5/6"], ["Al", "6c", 0.3126, 0.6834, 0.6091], ["Br", "6c", 0.0314, 0.7807, 0.0645], ["Br", "6c", 0.0773, 0.876, 0.472], ["Br", "6c", 0.0809, 0.5111, 0.5527], ["Br", "6c", 0.1136, 0.4162, 0.9806], ["Br", "6c", 0.2146, 0.4958, 0.2036], ["Br", "6c", 0.2386, 0.6986, 0.3778]], "relaxed_in": "r²SCAN+rVV10", "starting_structure": "a calculated one from the Materials Project"}, "values": {"refractive_index_at_long_wavelengths": 1.72, "electronic_permittivity": 2.95, "refractive_index_at_589_nm": 1.74, "refractive_index_at_589_nm_by_polarisation": {"across c": 1.75, "along c": 1.74}, "birefringence_at_long_wavelengths": 0.002, "birefringence_at_589_nm": 0.003, "abbe_number": 39, "onset_of_direct_absorption_at_1_per_μm_eV": 4.91, "onset_above_band_gap_eV": 0.05, "onset_of_direct_absorption_at_10_per_μm_eV": 5.8, "direct_absorption_at_589_nm_per_μm": 0, "efficiency_of_an_ideal_solar_cell_0.5_μm_thick_by_direct_absorption_percent": 0.0}, "ground_state": {"method": "r²SCAN+rVV10", "program": "dft", "energy_above_hull_meV_per_atom": 14, "magnetic_order": "none"}, "notes_on_the_results": {"notes": ["Every transition is moved up by 1.52 eV, which makes the least direct gap 4.86 eV, as in HSE06. That is also its band gap.", "The transition across r²SCAN+rVV10's least direct gap, at K, is forbidden or nearly so: its Kane energy 2|p|²/m is under 0.01 eV. The first transition at that point whose mean Kane energy is 1 eV or more lies 1.88 eV higher.", "The polarisations' onsets lie close together: their spread, from where one reaches 1 per μm to where all do, is 0.06 eV.", "Up to 12 eV, the mean ε₂, smoothed by 0.1 eV, has a peak of 4.9 at 10.5 eV.", "Local fields would lower the index and the absorption most for light polarised perpendicular to its chains. r²SCAN+rVV10 misplaces the f levels of La, so the transitions from or to them are unreliable.", "Spin–orbit coupling, which is left out, narrows the least direct gap by 0.09 eV, and may move the onsets by as much."]}, "run_times": {"this_property": ["HSE06 single point with band energies (48 atoms, 4 k-points, bands at 4 k-points): 1.7 min on 32 vCPUs (AMD EPYC).", "r²SCAN+rVV10 single point with independent-particle optics (48 atoms, 18 k-points, 479 bands, k·p interpolation between the k-points): 1.7 min on 16 vCPUs (AMD EPYC).", "r²SCAN+rVV10 single point with independent-particle optics (48 atoms, 18 k-points, 1 k-point for the optics, 150 empty bands): 97 s on 16 vCPUs (AMD EPYC).", "Together these used 1.8 vCPU-hours."]}}